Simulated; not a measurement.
{"formula": "Pd3Zn2Al2", "space_group": "R-3m", "property": "relaxed structure and formation energy", "method": {"name": "r²SCAN", "program": "dft", "known_error": "On alloys and other crystals with few anions or none in our tests, it missed measured formation enthalpies by 0.05 eV per atom and volumes by 1.5% on average. Its competing phases and elements may have used any of our builds. Put on one zero, their energies agreed within 0.13 meV per atom in nine of ten, but about one magnetic run in fifty ended in another state."}, "notes": ["A learned potential took the relaxation's first steps, and DFT finished it. No distortion of lower symmetry was looked for, except any that an order of spins or orbitals brings, so the crystal may be unstable against one.", "The hull is built from a list of measured and predicted phases of these elements, in the same method. Most of those were relaxed by a learned potential and then loosely by DFT, which in a few left the potential's cell as it was.", "In our tests the cohesive energies of 22 transition metals missed by 0.4 eV per atom on average, and a compound carries its elements' errors in proportion.", "The states at the Fermi level are averaged over about 0.1 eV.", "A label such as Pd1 counts that element's sites, in the structure's order.", "The formation energy is relative to fcc Pd (ferromagnetic in r²SCAN, unlike the real metal; the moments lower that metal by about 10 meV per Pd atom), hcp Zn and fcc Al.", "Our list of phases has no other structure of this formula, so none was compared."], "values": {"formation_energy_eV_per_atom": -0.654, "energy_above_hull_meV_per_atom": 68, "cohesive_energy_eV_per_atom": 3.86, "band_gap_eV": 0.0, "states_at_fermi_level_per_eV_per_atom": 0.24, "unenhanced_sommerfeld_coefficient_mJ_per_K2_per_mol_of_atoms": 0.56, "density_g_per_cm3": 7.87, "volume_Å3_per_atom": 15.18, "magnetic_order": "none", "dimensions_of_bonding": 3, "is_polar": false, "nearest_neighbours_Å": {"Pd–Al": 2.5, "Pd–Zn": 2.56}, "neighbours": {"Pd1": "6 Al at 2.66 Å, 2 Zn at 2.71 Å and 6 Pd at 2.91 Å", "Pd2": "4 Al (3 at 2.50 and 1 at 2.62 Å), 4 Zn (1 at 2.56 and 3 at 2.70 Å) and 3 Pd at 2.91 Å", "Zn": "5 Pd (1 at 2.56, 3 at 2.70 and 1 at 2.71 Å), 3 Zn at 2.83 Å and 3 Al at 2.96 Å", "Al": "7 Pd (3 at 2.50, 1 at 2.62 and 3 at 2.66 Å) and 3 Zn at 2.96 Å"}, "shortest_distances_of_other_pairs_Å": {"Al–Al": 3.22}, "lowest_mixture_of_other_formulas": [{"formula": "PdAl", "space_group": "P2_13", "share_of_atoms": 0.571, "formation_energy_eV_per_atom": -0.926, "structure_is_from": "the Materials Project"}, {"formula": "PdZn3", "space_group": "I4/mmm", "share_of_atoms": 0.286, "formation_energy_eV_per_atom": -0.376, "structure_is_from": "the Materials Project"}, {"formula": "PdZn", "space_group": "P4/mmm", "share_of_atoms": 0.143, "formation_energy_eV_per_atom": -0.596, "structure_is_from": "the Materials Project"}], "energy_above_that_mixture_meV_per_atom": 68}, "structure": {"cell": {"a": 4.234, "c": 20.541}, "sites": [["Pd", "3a", 0, 0, 0], ["Pd", "6c", 0, 0, 0.2568], ["Zn", "6c", 0, 0, 0.132], ["Al", "6c", 0, 0, 0.3844]], "relaxed_in": "r²SCAN", "before_relaxation": {"source": "a calculated one from the Alexandria database", "space_group": "R-3m", "cell": {"a": 4.275, "c": 20.742}, "sites": [["Pd", "3a", 0, 0, 0], ["Pd", "6c", 0, 0, 0.2572], ["Zn", "6c", 0, 0, 0.1322], ["Al", "6c", 0, 0, 0.3848]]}}, "notes_on_the_results": {"notes": ["No lower state came from starting with parallel spins."]}, "run_times": {"relaxation_and_ground_state": ["The learned potential PET-MAD, first guess at the structure, which DFT may not use (7 atoms): 10 s on 4 vCPUs (AMD EPYC).", "r²SCAN single point, 5 runs (7 atoms): from 6 s (338 k-points, light settings) to 10 s (338 k-points, spin-polarised, light settings) on 4 vCPUs, summing to 43 s.", "r²SCAN relaxation (7 atoms, 392 k-points, 5 steps): 13 s on 4 vCPUs (Intel Xeon).", "r²SCAN relaxation (7 atoms, 864 k-points, 7 steps): 9 s on 16 vCPUs (AMD EPYC).", "r²SCAN single point with band energies (7 atoms, 500 k-points, bands at 213 k-points): 8 s on 4 vCPUs (AMD EPYC).", "Together these used 7.3 vCPU-minutes."]}}